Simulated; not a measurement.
{"formula": "Ra2NiCl6", "space_group": "Fm-3m", "property": "magnetic ground state among collinear orders", "method": {"name": "r²SCAN+U+rVV10 (U = 2.4 eV on Ni)", "program": "dft", "known_error": "On oxides and halides with a U in our tests, it told rightly whether a magnet has a net moment or is an antiferromagnet in 158 of 184, missed measured ordered moments by 0.3 μB on average, and gave an order to 10 of 11 that really have none."}, "notes": ["The moments are spins alone, and a site's is that within a sphere whose radius is about 0.4 of its atom's shortest bond.", "The values with spin–orbit coupling rest on a further run, with no atom moved and the spins started along c. All the others leave it out.", "Nearly all the compounds of Ra from which the hull is built are copies of like elements' compounds, so a missing competing phase is likelier than usual.", "In our tests on five chlorides and bromides, the gap in r²SCAN with a U was up to 1.5 eV too narrow."], "caution": "Some of these results are doubtful; see the notes after them.", "structure": {"cell": {"a": 9.686}, "sites": [["Ra", "8c", 0.25, 0.25, 0.25], ["Ni", "4a", 0, 0, 0], ["Cl", "24e", 0.246, 0, 0]], "relaxed_in": "r²SCAN+U+rVV10 (U = 2.4 eV on Ni)", "starting_structure": "a guess, made by putting other elements into a known structure and scaling its cell"}, "values": {"magnetic_order": "antiferromagnetic", "kind_of_order_is_decided_in_this_method": true, "net_moment_μB_per_formula_unit": 0.0, "site_moments_μB": {"Ni": [1.65, -1.65], "Cl": [0.05, -0.05]}, "with_spin_orbit": {"sizes_of_spin_moments_μB": {"Ni": 1.65}}, "without_it_on_the_same_k_points": {"sizes_of_spin_moments_μB": {"Ni": 1.65}}, "list_of_orders": [{"order": "the ground state's order (spins opposed in 2/3 of the Ni–Ni pairs at 6.85 Å)", "energy_meV_per_magnetic_atom": -4.8}, {"order": "spins opposed in half of the Ni–Ni pairs at 6.85 Å", "energy_meV_per_magnetic_atom": -3.6}, {"order": "spins opposed in 1/3 of the Ni–Ni pairs at 6.85 Å", "energy_meV_per_magnetic_atom": -2.4}, {"order": "parallel spins", "energy_meV_per_magnetic_atom": 0}]}, "ground_state": {"method": "r²SCAN+U+rVV10", "program": "dft", "energy_above_hull_meV_per_atom": 0}, "notes_on_the_results": {"notes": ["By their coarse meshes of k-points, the list's energies can be several meV off.", "The crystal's relaxation began in space group P2_1/c with 18 atoms in the primitive cell, and ended within 0.03 Å of the higher symmetry of space group Fm-3m.", "Spins are opposed in 2/3 of the Ni–Ni pairs at 6.85 Å and in none at 9.69 Å. The spins form alternating (001) layers, 4.8 Å apart. With its spins parallel, the net moment is 2.00 μB per formula unit, which counts the spin outside the spheres too.", "This is the lowest state found from 11 collinear starts. The list's distances and energies, per Ni, are from rougher runs with fewer k-points, on the structure relaxed from parallel spins. With the two compared states relaxed and with the full k-points, this state lies 4.8 meV per Ni below parallel spins. The list leaves out the state without moments, which lies at +2120."]}}